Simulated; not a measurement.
{"formula": "MgMnTaO6", "space_group": "P4_2nm", "property": "band gap", "method": {"name": "HSE06, without phonons or spin–orbit coupling", "program": "dft", "known_error": "In our tests on 44 magnetic insulators of 3d metals, HSE06 missed the measured gap, mostly an edge of absorption, by 0.7 eV on average, and was usually too wide."}, "notes": ["The least direct gap is taken within one spin.", "HSE06's band edges were sought on its k-mesh, at points where the ground state's bands lie at or near their edges, and where its own levels pointed to a narrower gap. So a place that symmetry doesn't fix is usually taken from those bands, and is only rough.", "HSE06 can hold up moments and open a false gap in a compound that is really a metal, as many with one d electron or a mixed valence are.", "HSE06 with spin–orbit coupling isn't set up here for magnets.", "Spin–orbit coupling, which is left out, may change this gap.", "Coordinates of k are in the reciprocal axes of the conventional cell.", "The remaining notes are on the crystal's structure and ground state.", "r²SCAN+U can choose the wrong magnetic order, or give one to a crystal that really has none."], "caution": "The crystal's structure or ground state is in some doubt; see the notes after the results.", "values": {"band_gap_eV": 0.12, "gap_type": "indirect", "valence_top_at": "near k = (0.24, 0.22, 0.49)", "conduction_bottom_at": "X", "least_direct_gap_eV": 0.2, "least_direct_gap_at": "near k = (0.24, 0.24, 0.49)", "band_gap_with_spin_orbit_eV": null, "sizes_of_the_largest_moments_within_atomic_spheres_μB": {"Mn": 2.54, "O": 0.34}}, "structure": {"cell": {"a": 4.602, "c": 9.025}, "sites": [["Mg", "2a", 0, 0, 0], ["Mn", "2a", 0, 0, 0.331], ["Ta", "2a", 0, 0, 0.6588], ["O", "4c", 0.1891, 0.1891, 0.4909], ["O", "4c", 0.1993, 0.1993, 0.1795], ["O", "4c", 0.2127, 0.2127, 0.8223]], "relaxed_in": "r²SCAN+U (U = 1.7 eV on Mn)", "starting_structure": "a calculated one from the Alexandria database"}, "ground_state": {"method": "r²SCAN+U", "program": "dft", "energy_above_hull_meV_per_atom": 144, "band_gap_eV": 0.0, "band_gap_with_spin_orbit_eV": 0.0, "magnetic_order": "ferromagnetic", "kind_of_order_is_decided_in_this_method": false}, "notes_on_the_results": {"notes": ["Both edges belong to the majority spin.", "The remaining notes are on the crystal's structure and ground state.", "The magnetic order is undecided, since the lowest states are too close to rank with confidence.", "The crystal comes out as a metal with its U, which suits insulators: a U favours moments, and an order of charges or orbitals that would open a gap can be missed."]}, "run_times": {"this_property": ["HSE06 single point with band energies, 6 runs (18 atoms, 72 k-points, spin-polarised): from 73 s (bands at 15 k-points) to 1.8 min (bands at 14 k-points) on 16 vCPUs (AMD EPYC), summing to 8.4 min.", "PBEsol+U single point, 6 runs (18 atoms, 18 k-points, spin-polarised): 8 to 10 s each on 4 vCPUs (AMD EPYC), summing to 54 s.", "PBEsol+U search for the lowest filling of the orbitals (18 atoms, 18 k-points, spin-polarised, light settings): 7 s on 4 vCPUs (AMD EPYC).", "Together these used 2.3 vCPU-hours."]}}